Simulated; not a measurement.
{"formula": "Ca2ScRh4As3", "space_group": "P-4m2", "property": "plasma frequency and Fermi velocity", "method": {"name": "r²SCAN", "program": "The DFT code and BoltzTraP2 26.3.1", "known_error": "In our tests on 28 metals, its plasma frequencies missed the measured ones by 13% in the median and were mostly too high, most of all in the magnets Fe and FeSn, at 1.7 and 2.6 times the measured."}, "notes": ["BoltzTraP2 interpolated the bands from 288 irreducible k-points. The sums over the Fermi surface are at 300 K, without spin–orbit coupling. The plasma frequency is Drude's, unscreened. All electrons are taken to have one mean free path λ, which isn't calculated. Correlations that make electrons heavier are left out."], "structure": {"cell": {"a": 4.063, "c": 10.961}, "sites": [["Ca", "2g", 0, 0.5, 0.2643], ["Sc", "1a", 0, 0, 0], ["Rh", "1c", 0.5, 0.5, 0.5], ["Rh", "1d", 0, 0, 0.5], ["Rh", "2g", 0, 0.5, 0.8501], ["As", "1b", 0.5, 0.5, 0], ["As", "2g", 0, 0.5, 0.6309]], "relaxed_in": "r²SCAN", "starting_structure": "a calculated one from the Alexandria database"}, "values": {"plasma_frequency_eV": 2.66, "rms_fermi_velocity_1e5_m_per_s": 3.33, "resistivity_times_mean_free_path_1e-16_ohm_m2": 24.4, "lowest_plasma_frequency_eV": 2.53, "highest_plasma_frequency_eV": 2.91, "resistivity_times_mean_free_path_along_best_axis_1e-16_ohm_m2": 22.1, "resistivity_times_mean_free_path_along_worst_axis_1e-16_ohm_m2": 25.8}, "ground_state": {"method": "r²SCAN", "program": "dft", "energy_above_hull_meV_per_atom": 39, "magnetic_order": "none"}, "notes_on_the_results": {"notes": ["The plasma frequency is 2.53 eV in the ab plane and 2.91 along c, with a root mean square of 2.66. On their own k-mesh, these sums have 0.44 states per eV and atom at the Fermi level.", "The resistivity times λ is 25.8 × 10⁻¹⁶ Ω m² in the ab plane and 22.1 along c, with a harmonic mean of 24.4."]}, "run_times": {"this_property": ["r²SCAN single point with band energies (10 atoms, 256 k-points, bands at 50 k-points): 33 s on 4 vCPUs (AMD EPYC).", "r²SCAN single point with band energies, 4 runs (10 atoms, 256 k-points): from 14 s (bands at 126 k-points) to 32 s (bands at 320 k-points) on 16 vCPUs (AMD EPYC), summing to 92 s.", "BoltzTraP2, band interpolation and Boltzmann transport, 3 runs (10 atoms, 6 bands): from 2 s (50 irreducible k-points) to 3 s (288 irreducible k-points) on 4 vCPUs (Intel Xeon), summing to 8 s.", "Together these used 27 vCPU-minutes."]}}